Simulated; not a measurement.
{"formula": "Fe3Si", "space_group": "Pm-3m", "property": "plasma frequency and Fermi velocity", "method": {"name": "r²SCAN", "program": "The DFT code and BoltzTraP2 26.3.1", "known_error": "In our tests on 28 metals, its plasma frequencies missed the measured ones by 13% in the median and were mostly too high, most of all in the magnets Fe and FeSn, at 1.7 and 2.6 times the measured."}, "notes": ["BoltzTraP2 interpolated the bands from 168 irreducible k-points. The sums over the Fermi surface are at 300 K, without spin–orbit coupling. The plasma frequency is Drude's, unscreened. All electrons are taken to have one mean free path λ, which isn't calculated. Correlations that make electrons heavier are left out.", "These are the figures of the magnetic order that is given, and can change much with that order.", "The remaining notes are on the crystal's structure and ground state.", "r²SCAN puts the magnetic metals Cr, Fe and Co too low in energy beside many of their compounds, so one that has been made can seem unstable, most of all where that element is among its competing phases.", "r²SCAN can give a metal moments that are too large, or that the real one lacks, and can choose the wrong order."], "values": {"plasma_frequency_eV": 5.58, "rms_fermi_velocity_1e5_m_per_s": 5.34, "resistivity_times_mean_free_path_1e-16_ohm_m2": 9.23, "spin_polarisation_of_current_percent": 60}, "structure": {"cell": {"a": 3.597}, "sites": [["Fe", "3c", 0, 0.5, 0.5], ["Si", "1a", 0, 0, 0]], "relaxed_in": "r²SCAN", "starting_structure": "a calculated one from the Open Quantum Materials Database"}, "ground_state": {"method": "r²SCAN", "program": "dft", "energy_above_hull_meV_per_atom": 14, "magnetic_order": "ferromagnetic"}, "notes_on_the_results": {"notes": ["The mean plasma frequency is 4.99 eV for the majority spin and 2.49 eV for the minority spin, which add in squares. In these sums the two spins have 0.23 and 0.26 states per eV and atom, with root-mean-square velocities of 6.94 and 3.28 × 10⁵ m/s. With one relaxation time, the current's spin polarisation is 60%, in favour of the majority spin.", "The remaining notes are on the crystal's structure and ground state.", "The crystal lies 14 meV per atom above another structure of this formula, one from our own calculations in space group Pm-3n."]}, "run_times": {"this_property": ["r²SCAN single point with band energies, 3 runs (4 atoms, 4,394 k-points, spin-polarised): from 13 s (bands at 70 k-points) to 17 s (bands at 320 k-points) on 4 vCPUs (AMD EPYC), summing to 45 s.", "BoltzTraP2, band interpolation and Boltzmann transport, 2 runs (4 atoms, 6 bands): 13 s (70 irreducible k-points) and 15 s (168 irreducible k-points) on 4 vCPUs (Intel Xeon).", "Together these used 4.9 vCPU-minutes."]}}